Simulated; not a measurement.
{"formula": "ZrFe5Ga7", "space_group": "Imm2", "property": "electric field gradients and quadrupole couplings", "method": {"name": "r²SCAN", "program": "dft", "known_error": "In our tests on 74 crystals, none a known magnet or with a U, 83 quadrupole couplings lay typically 10% from the measured ones, but small ones can be far off, and in four salts with nearly degenerate d orbitals Fe's Mössbauer splittings were mostly 1.6 to 3 times too large."}, "notes": ["The gradients are for atoms at rest. Vzz is the tensor's principal value of largest size. A coupling is the size of eQVzz/h, for the isotope's tabulated quadrupole moment Q (Stone, IAEA, INDC(NDS)-0833, 2021). A site's number counts its element's sites in the structure's order.", "The gradients are those of the magnetic state, whose order, uneven filling of the orbitals or slight distortion can give a site a gradient or an asymmetry that the structure's symmetry forbids. Where it makes a site's atoms differ, the largest is given. An NQR line leaves out the hyperfine field of that order, which would split it.", "The remaining notes are on the crystal's structure and ground state.", "r²SCAN puts the magnetic metals Cr, Fe and Co too low in energy beside many of their compounds, so one that has been made can seem unstable, most of all where that element is among its competing phases.", "r²SCAN can give a metal moments that are too large, or that the real one lacks, and can choose the wrong order."], "caution": "Some of these results are doubtful; see the notes after them.", "structure": {"cell": {"a": 5.033, "b": 8.554, "c": 8.55}, "sites": [["Zr", "2a", 0, 0, 0], ["Fe", "2b", 0, 0.5, 0.2647], ["Fe", "8e", 0.2474, 0.2508, 0.7541], ["Ga", "2a", 0, 0, 0.3398], ["Ga", "2a", 0, 0, 0.672], ["Ga", "2b", 0, 0.5, 0.734], ["Ga", "4d", 0, 0.303, 0.4979], ["Ga", "4d", 0, 0.3369, 0.0106]], "relaxed_in": "r²SCAN", "starting_structure": "a calculated one from the Alexandria database"}, "values": {"sites": {"Zr": {"Vzz_1e21_V_per_m2": 2.98, "asymmetry": 0.32, "isotope": "91Zr", "quadrupole_coupling_size_MHz": 12.7, "highest_NQR_line_MHz": 3.73}, "Fe1": {"Vzz_1e21_V_per_m2": -7.15, "asymmetry": 0.35}, "Fe2": {"Vzz_1e21_V_per_m2": -3.8, "asymmetry": 0.5}, "Ga1": {"Vzz_1e21_V_per_m2": -7.4, "asymmetry": 0.2, "Vzz_axis": "along b", "isotope": "69Ga", "quadrupole_coupling_size_MHz": 30.6, "highest_NQR_line_MHz": 15.4}, "Ga2": {"Vzz_1e21_V_per_m2": 5.2, "asymmetry": 0.87, "Vzz_axis": "along c (along its bonds to Ga and Zr)", "isotope": "69Ga", "quadrupole_coupling_size_MHz": 21.5, "highest_NQR_line_MHz": 12.0}, "Ga3": {"Vzz_1e21_V_per_m2": 8.6, "asymmetry": 0.94, "Vzz_axis": "along c", "isotope": "69Ga", "quadrupole_coupling_size_MHz": 35.6, "highest_NQR_line_MHz": 20.2}, "Ga4": {"Vzz_1e21_V_per_m2": 9.24, "asymmetry": 0.9, "Vzz_axis": "at 75° to its shortest bond (to Fe)", "isotope": "69Ga", "quadrupole_coupling_size_MHz": 38.2, "highest_NQR_line_MHz": 21.5}, "Ga5": {"Vzz_1e21_V_per_m2": -9.41, "asymmetry": 0.63, "Vzz_axis": "at 42° to its shortest bond (to Fe)", "isotope": "69Ga", "quadrupole_coupling_size_MHz": 38.9, "highest_NQR_line_MHz": 20.7}}}, "ground_state": {"method": "r²SCAN", "program": "dft", "energy_above_hull_meV_per_atom": 20, "magnetic_order": "ferromagnetic"}, "notes_on_the_results": {"notes": ["By Löwdin's projections, Ga3's p orbital along the axis of Vzz holds 0.70 electrons, and the two across it 0.87 each on average; Ga4's p orbital along the axis of Vzz holds 0.69 electrons, and the two across it 0.89 each on average; Ga5's p orbital along the axis of Vzz holds 0.95 electrons, and the two across it 0.70 each on average. These counts move charge from anions to cations, so they compare only between sites with like neighbours, and to about 0.03 electron. In our tests such counts followed large changes of a gradient, but not always those of about 10%.", "At Zr, Fe1 and Fe2, a coarser mesh of k-points may change the gradient by up to a quarter, or by 0.04 × 10²¹ V/m² where it is small.", "Where the asymmetry is near 1, Vzz's sign and axis say little."]}, "run_times": {"this_property": ["r²SCAN single point with electric field gradients, 2 runs (13 atoms, spin-polarised): 76 s (500 k-points) and 2.5 min (1,215 k-points) on 16 vCPUs (AMD EPYC).", "r²SCAN single point (13 atoms, 576 k-points, spin-polarised): 2.1 min on 16 vCPUs (Intel Xeon).", "Together these used 94 vCPU-minutes."]}}